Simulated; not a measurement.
{"formula": "C10H8Br2CdN2", "space_group": "Pban", "property": "effective masses", "method": {"name": "r²SCAN+rVV10 without spin–orbit coupling or phonons, as the bare bands' conductivity masses, averaged over each edge's carriers at 300 K", "program": "The DFT code and BoltzTraP2 26.3.1"}, "notes": ["The layers lie in the ac plane.", "A carrier's mass is the harmonic mean over directions.", "The distance to the next band is the least at one k-point, among the states within 0.1 eV of the edge.", "Values are capped at 50 mₑ. A heavier mass is only rough, and the interpolation's noise can make it far too light.", "Coordinates of k are in the reciprocal axes of the conventional cell.", "The remaining notes are on the crystal's structure and ground state.", "The gap in r²SCAN+rVV10 is typically 20 to 30% too narrow, by our tests."], "caution": "Some of these results are doubtful; see the notes after them.", "structure": {"origin_choice": 2, "cell": {"a": 11.761, "b": 12.486, "c": 3.859}, "sites": [["N", "4g", 0.0502, 0.25, 0], ["H", "8m", 0.0421, 0.0906, 0.1342], ["H", "8m", 0.1682, 0.5829, 0.1413], ["Cd", "2a", 0.25, 0.25, 0], ["C", "4g", 0.6874, 0.25, 0], ["C", "8m", 0.0083, 0.6608, 0.0724], ["C", "8m", 0.1258, 0.6571, 0.0747], ["Br", "4j", 0.25, 0.09, 0.5]], "relaxed_in": "r²SCAN+rVV10", "starting_structure": "a measured one from the Crystallography Open Database"}, "values": {"electron_mass_mₑ": 5.5, "electron_masses_by_direction_mₑ": {"along c": 2.1, "along a": 32, "along b": 34}, "electron_mass_within_layers_mₑ": 3.9, "electron_density_of_states_mass_mₑ": 5.7, "effective_density_of_conduction_states_at_300_K_per_cm3": 3.4e+20, "conduction_bottom_at": "zone-boundary point k = (0, 0, 0.5)", "distance_to_the_next_conduction_band_eV": 0.0, "hole_mass_mₑ": 1.3, "hole_masses_by_direction_mₑ": {"along c": 0.42, "along b": "over 50", "along a": "over 50"}, "hole_mass_within_layers_mₑ": 0.84, "hole_density_of_states_mass_mₑ": 5.0, "effective_density_of_valence_states_at_300_K_per_cm3": 2.8e+20, "valence_top_at": "Γ", "distance_to_the_next_valence_band_eV": 0.0}, "ground_state": {"method": "r²SCAN+rVV10", "program": "dft", "energy_above_hull_meV_per_atom": 190, "magnetic_order": "none"}, "notes_on_the_results": {"notes": ["Holes, whose edge lies at Γ: 0.42 mₑ along c, 120 along b and 130 along a, with a harmonic mean of 1.26. Within the layers the mass runs from 0.42 mₑ along c to 130 along a, with a harmonic mean of 0.84. Their density-of-states mass, with all bands and valleys, is 5.02 mₑ. At the edge's own wavevector, the next band lies 0.03 eV lower. Among the states within 0.1 eV of the edge, that vertical distance falls to zero."], "on_the_method": {"known_error": "We have no test on bands as narrow as its electrons', whose masses depend strongly on the functional, and whose real carriers often hop as small polarons, while in our tests the holes' masses of nine semiconductors were 13% off HSE06's."}}, "run_times": {"this_property": ["r²SCAN+rVV10 single point with band energies, 5 runs (46 atoms, 20 k-points): from 18 s (bands at 28 k-points) to 42 s (bands at 320 k-points) on 16 vCPUs (AMD EPYC), summing to 2.7 min.", "BoltzTraP2, band interpolation and Boltzmann transport (46 atoms, 5 bands, 257 irreducible k-points): 3 s on 4 vCPUs (AMD EPYC).", "Together these used 43 vCPU-minutes."]}}